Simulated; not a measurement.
{"formula": "Mg3Ag6In2", "space_group": "C2/m", "property": "plasma frequency and Fermi velocity", "method": {"name": "r²SCAN", "program": "The DFT code and BoltzTraP2 26.3.1", "known_error": "In our tests on 28 metals, its plasma frequencies missed the measured ones by 13% in the median and were mostly too high, most of all in the magnets Fe and FeSn, at 1.7 and 2.6 times the measured."}, "notes": ["BoltzTraP2 interpolated the bands from 2086 irreducible k-points. The sums over the Fermi surface are at 300 K, without spin–orbit coupling. The plasma frequency is Drude's, unscreened. All electrons are taken to have one mean free path λ, which isn't calculated. Correlations that make electrons heavier are left out."], "structure": {"cell": {"a": 5.989, "b": 7.753, "c": 9.181, "beta": 98.85}, "sites": [["Mg", "2a", 0, 0, 0], ["Mg", "4i", 0.2077, 0, 0.3379], ["Ag", "4h", 0, 0.2527, 0.5], ["Ag", "8j", 0.1083, 0.2996, 0.8663], ["In", "4i", 0.281, 0, 0.6907]], "relaxed_in": "r²SCAN", "starting_structure": "a calculated one from the Alexandria database"}, "values": {"plasma_frequency_eV": 6.16, "rms_fermi_velocity_1e5_m_per_s": 9.83, "resistivity_times_mean_free_path_1e-16_ohm_m2": 13.5, "lowest_plasma_frequency_eV": 5.64, "highest_plasma_frequency_eV": 6.45, "resistivity_times_mean_free_path_along_best_axis_1e-16_ohm_m2": 12.1, "resistivity_times_mean_free_path_along_worst_axis_1e-16_ohm_m2": 16.0}, "ground_state": {"method": "r²SCAN", "program": "dft", "energy_above_hull_meV_per_atom": 64, "magnetic_order": "none"}, "notes_on_the_results": {"notes": ["The plasma frequency is 6.45 eV along a, 6.37 along b and 5.64 normal to the ab plane, with a root mean square of 6.16. On their own k-mesh, these sums have 0.29 states per eV and atom at the Fermi level.", "The resistivity times λ is 12.1 × 10⁻¹⁶ Ω m² along b, 12.9 along a and 16.0 normal to the ab plane, with a harmonic mean of 13.5."]}, "run_times": {"this_property": ["r²SCAN single point with band energies, 9 runs (11 atoms, 256 k-points): from 8 s (bands at 296 k-points) to 47 s (bands at 320 k-points) on 16 vCPUs, summing to 4.2 min.", "BoltzTraP2, band interpolation and Boltzmann transport, 4 runs (11 atoms, 6 bands): from 20 s (296 irreducible k-points) to 44 s (2,086 irreducible k-points) on 4 vCPUs (AMD EPYC), summing to 1.8 min.", "Together these used 74 vCPU-minutes."]}}